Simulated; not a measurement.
{"film": "amorphous In–Ga–Zn oxide (In:Ga:Zn = 3:1:1)", "defect": "one added H", "method": "Plane-wave PAW DFT in VASP 6.6.1, with the potentials In_d, Ga_d_GW, Zn, O and H, at 450 eV, in a periodic amorphous cell of about 72 metal atoms, made self-consistent at the one k-point (¼, ¼, ¼). Each run begins with a rough one in PBEsol, which in a charged cell gives a BRMIX warning, as it starts from neutral atoms. Every run is a single point at a structure that r²SCAN relaxed in our DFT code, in a cell that a learned potential had quenched. A defect's structure is a minimum from a search about one site. It needn't be the lowest there, nor its charge the stable one. The cell has one defect for about 100 O, and a uniform background cancels any charge. Its O are matched to the perfect film's by the least movement, which also names any vacant site, and a distance from the defect is from the nearest of that site and its H. r²SCAN and LAK are meta-GGAs, and HSE06 is a screened hybrid. A quadrupole coupling, as NMR sees it, is C_Q = eQV_zz/h, where V_zz is the largest principal value in size of the electric field gradient at the nucleus, with the atoms at rest and no spin. η is that tensor's asymmetry, from 0 to 1, and near 1 the sign of C_Q means little. Q is 2.85783 for ²H, −25.58 for ¹⁷O, 772 for ¹¹⁵In, 107 for ⁷¹Ga and 122 for ⁶⁷Zn, in mb (Pyykkö, Mol. Phys. 116, 1328, 2018), the last good to 8%. The cores are frozen, so their polarisation is left out. The atoms described are any H, any hydroxyl's O, the nearest metal to any H on metal and, where electrons are trapped, the nearby metal or pair of metals whose spheres gain most s electrons in r²SCAN. Beside an H, those must also match the metals that hold the electrons in our DFT code. If that leaves no O or no metal, the most changed one is added, which is that within 4 Å whose 1s level the defect moves most, up or down. In, Ga and Zn count as bonded to O within 2.65, 2.35 and 2.5 Å, and to H within 2.45, 2.2 and 2.25, and H to O within 1.3.", "film's_making": "The film is modelled by 8 cubic, periodic and stoichiometric cells of 168 atoms, with no surface and no hydrogen of their own. A learned potential cooled each from a melt, at 10 K/ps from 1,900 to 700 K, at no pressure. r²SCAN relaxed the cells to zero pressure, though a cube keeps a shear stress of about 1 GPa, and aged them: it put a vacancy (neutral, and +2) or a proton at each O, or a hydride beside each metal atom, relaxed, undid that and relaxed again, and kept any form that was over 0.04 eV lower with no O–O or metal–metal bond. A wider search can still find lower ones. A sputtered or ALD film isn't made so, and its structure may differ.", "known_errors": "Against PySCF's r²SCAN with all electrons in 11 small molecules, the gradients at In, Ga and Zn were on average 10 to 12% too small with the usual potentials, and 2 to 4% with semicore ones, which free the next s and p shells. With either they were about 4% too small at O, and 3% too large at H. In four cells of amorphous InGaZnO₄, semicore potentials raised In's by 10%, Ga's by 9% and Zn's by 4%. No value here is corrected for that. In five defects' cells with the usual potentials, a cutoff of 600 eV or four k-points moved an element's in r²SCAN by under 1% on average. No larger cell was tried, and no second code has repeated a film.", "lab_check": "Against seven measured couplings of Zn, Ga and O in crystalline oxides and hydroxides, r²SCAN's median miss was 20%, which misses our bar of 15%, LAK's 20% and HSE06's 18%. r²SCAN's were 20 to 26% too small at three Ga, 43% at the one Zn, and up to 17% too large at three O. With semicore potentials, which we tried afterwards, its median miss was 18%. We found none at In or H, or in a film.", "series": "Quadrupole couplings: added H atoms in amorphous In–Ga–Zn oxide (In:Ga:Zn = 3:1:1)", "cell": {"name": "cell 7, site 124", "atoms_with_no_defect": "In42 Ga14 Zn14 O98", "side_Å": 12.91, "film's_density_g/cm³": 6.27}, "charge": "+1", "hydrogen_is": "a hydroxyl", "atoms_within_4_Å_of_the_defect_or_described_below,_by_their_numbers_in_this_cell,_xyz_in_Å": "H 168: 0.00 0.00 0.00; O 134: -0.44 -0.67 0.58; O 90: 0.30 1.78 -0.70; Ga 49: 0.64 -2.26 0.50; Zn 67: -2.19 0.27 0.96; O 87: 1.56 -1.83 -1.15; Zn 65: 0.50 2.32 1.25; O 70: -0.89 1.39 2.28; O 125: 1.85 -1.32 1.82; In 30: 0.49 -0.06 2.92; In 29: -1.61 2.43 -1.42; O 71: -3.16 -1.15 -0.22; O 79: -0.82 -3.27 -0.65; O 162: 2.00 1.44 2.44; Zn 62: -2.18 -2.15 -1.63; O 109: -1.10 -1.44 -3.05; O 143: -3.11 1.71 -0.11; In 4: 1.34 2.23 -2.50; In 36: 0.87 -1.50 -3.23; In 6: 3.36 -0.72 -1.48; O 156: 2.14 0.20 -3.10; O 159: -0.54 2.05 -3.36", "nuclei": [{"nucleus": "²H of atom 168", "is": "a hydroxyl's H", "neighbours_(and_how_many_O_each_metal_has)": "nearest O at 0.984 and 1.93 Å; its O has Ga at 1.92 Å (6 O), Zn at 2.03 Å (5 O), In at 2.59 Å (6 O)", "C_Q_MHz": {"r²SCAN": 0.24, "LAK": 0.239, "HSE06": 0.242}, "η": {"r²SCAN": 0.07, "LAK": 0.08, "HSE06": 0.07}}, {"nucleus": "¹⁷O of atom 134", "is": "a hydroxyl's O", "neighbours_(and_how_many_O_each_metal_has)": "Ga at 1.92 Å (6 O), Zn at 2.03 Å (5 O), In at 2.59 Å (6 O); H at 0.984 Å", "from_the_defect_Å": 0.98, "in_the_perfect_film": "Ga at 1.82 Å (5 O), Zn at 1.95 Å (5 O), In at 2.21 Å (6 O)", "moved_from_there_Å": 0.83, "in_the_perfect_film_in_r²SCAN": {"C_Q_MHz": -4.54, "η": 0.45}, "C_Q_MHz": {"r²SCAN": 6.2, "LAK": -6.21, "HSE06": 6.29}, "η": {"r²SCAN": 0.91, "LAK": 0.98, "HSE06": 0.89}}, {"nucleus": "¹¹⁵In of atom 30", "is": "the most changed metal within 4 Å", "neighbours": "O at 2.10, 2.12, 2.16, 2.16, 2.18 and 2.59 Å; nearest metal Zn at 2.90 Å", "from_the_defect_Å": 2.96, "in_the_perfect_film": "O at 2.13, 2.14, 2.18, 2.21, 2.21 and 2.22 Å; nearest metal Zn at 2.90 Å", "moved_from_there_Å": 0.07, "in_the_perfect_film_in_r²SCAN": {"C_Q_MHz": -57, "η": 0.84}, "C_Q_MHz": {"r²SCAN": 147, "LAK": 147, "HSE06": 155}, "η": {"r²SCAN": 0.43, "LAK": 0.43, "HSE06": 0.43}}], "other_atoms_within_4_Å": {"columns": "the atom (and its neighbours), its distance from the defect in Å, C_Q in MHz in the perfect film in r²SCAN, the same here in r²SCAN, LAK and HSE06, and η here in r²SCAN", "rows": ["O 90 (In2Zn) 1.93 5.42 4.32 4.04 4.55 0.53", "Ga 49 (6 O, was 5 O) 2.40 -28.7 -7.6 -7.5 -7.6 0.82", "Zn 67 (5 O) 2.41 -16.9 10.5 10.7 10.4 0.20", "O 87 (In3Ga, was In2Ga) 2.67 4.23 -2.77 -2.60 -2.90 0.54", "Zn 65 (4 O) 2.68 26.6 -27.6 -27.9 -28.7 0.91", "O 70 (In2Zn2) 2.81 -2.47 1.93 1.72 2.13 0.72", "O 125 (In2Ga2) 2.91 1.69 2.72 2.52 2.90 0.47", "In 29 (6 O) 3.24 215 230 228 242 0.46", "O 71 (In2Zn2) 3.37 2.11 1.50 1.42 1.55 0.51", "O 79 (InGaZn2) 3.43 -1.81 -1.83 -1.80 -1.85 0.41", "O 162 (In3Zn) 3.47 -2.35 -2.22 -2.06 -2.31 0.24", "Zn 62 (4 O) 3.47 13.4 14.1 14.4 14.5 0.55", "O 109 (In2Zn) 3.55 4.69 4.66 4.14 5.01 0.92", "O 143 (In3Zn) 3.55 3.45 3.15 3.08 3.24 0.43", "In 4 (5 O) 3.61 -328 -328 -323 -349 0.36", "In 36 (4 O, was 5 O) 3.67 274 380 375 402 0.85", "In 6 (5 O) 3.75 152 -137 -135 -147 0.66", "O 156 (In4) 3.77 -1.79 1.22 1.16 1.27 0.82", "O 159 (In4) 3.97 -2.02 -2.00 -1.80 -2.15 0.05"]}, "run_times": ["r²SCAN ground state, with core levels and field gradients, in VASP, 2 runs (168 to 169 atoms): 625 to 632 s each on 16 vCPUs (AMD EPYC, Intel Xeon).", "LAK ground state, with core levels and field gradients, in VASP (169 atoms): 788 s on 16 vCPUs (AMD EPYC).", "HSE06 ground state, with core levels and field gradients, in VASP (169 atoms): 3,328 s on 16 vCPUs (AMD EPYC)."]}